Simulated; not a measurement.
{"formula": "Ba2TiOF6", "space_group": "Cc", "property": "surface energy and band edges", "of": {"face": "(0 0 1)", "terminations": ["F, with 2 F at 0.11 Å beneath it as cut", "O, with F at 0.49 Å and F at 0.67 Å beneath it as cut"]}, "method": {"name": "r²SCAN on a slab", "program": "dft"}, "notes": ["The cut breaks 17.0 Ba–F (2.62 to 3.00 Å), 1.9 Ba–O (3.21 Å) and 1.9 Ti–O (2.07 Å) bonds per nm², for the two new faces together.", "The slab's two sides differ, so its energy and stress are their means, and any pair of numbers is in the order of the terminations.", "The slab is bare and stoichiometric. A learned potential (PET-OMat) chose its cut.", "The remaining notes are on the crystal's structure and ground state.", "In a wide-gap oxide of Ti, V, Nb, Ta, Mo or W, the gap in r²SCAN is typically 0 to 15% below the measured edge of absorption, by our tests."], "caution": "Some of these results are doubtful; see the notes after them.", "structure": {"cell": {"a": 11.411, "b": 9.306, "c": 7.224, "beta": 126.73}, "sites": [["Ba", "4a", 0, 0.1203, 0], ["Ba", "4a", 0.2027, 0.3265, 0.655], ["Ti", "4a", 0.3767, 0.0063, 0.569], ["O", "4a", 0.3723, 0.0632, 0.7934], ["F", "4a", 0.0018, 0.1456, 0.3719], ["F", "4a", 0.0584, 0.4053, 0.1771], ["F", "4a", 0.1872, 0.0863, 0.8903], ["F", "4a", 0.2814, 0.1823, 0.3906], ["F", "4a", 0.3165, 0.4585, 0.0477], ["F", "4a", 0.4769, 0.1687, 0.209]], "relaxed_in": "r²SCAN", "starting_structure": "a measured one from the Crystallography Open Database", "slab": {"atoms": 60, "thickness_A": 17.4, "surface_cell": {"a": 7.36, "b": 7.36, "gamma": 101.6}}}, "values": {"mean_surface_energy_J_per_m2": null, "ionisation_energy_eV": null, "electron_affinity_eV": null}, "ground_state": {"method": "r²SCAN", "program": "dft", "energy_above_hull_meV_per_atom": 7, "magnetic_order": "none"}, "notes_on_the_results": {"notes": ["As cut, the slab has an electric field inside, from a polar cut or from charge that passes between its sides, and it wasn't relaxed. Another termination of this face needn't have one. Such a field tilts a slab's levels, and makes its energy depend on its thickness. So its figures are unreliable, and none is given as a value."], "on_the_method": {"known_error": "None applies, since it gives no value."}}, "run_times": {"this_property": ["The learned potential PET-OMat, first guess at the structure, which DFT may not use (20 atoms): 8 s on 4 vCPUs (Intel Xeon).", "The learned potential PET-OMat, screening and relaxations of candidate slabs, 5 runs (at most 128 atoms): from 2.1 min (1 face) to 13 min (12 faces) on 16 vCPUs, summing to 24 min.", "r²SCAN relaxation in a fixed cell, 2 runs (6 k-points, cell with vacuum, 9 steps): 47 s (60 atoms) and 1.7 min (100 atoms) on 16 vCPUs (AMD EPYC).", "r²SCAN single point, 15 runs: from 20 s (40 atoms, 30 k-points) to 7.0 min (60 atoms, 64 k-points, cell with vacuum) on 16 vCPUs (AMD EPYC), summing to 27 min.", "r²SCAN single point, 5 runs (20 atoms): from 19 s to 34 s (both of those: 45 k-points) on 4 vCPUs (AMD EPYC), summing to 2.1 min.", "r²SCAN single point with band energies (100 atoms, 9 k-points, bands at 17 k-points, cell with vacuum): 3.0 min on 16 vCPUs (AMD EPYC).", "r²SCAN single point with band energies, 2 runs (20 atoms, bands at 1 k-point): 14 s (3×3×3 k-mesh) and 16 s (18 k-points) on 4 vCPUs (AMD EPYC).", "HSE06 single point with band energies (20 atoms, 18 k-points, bands at 2 k-points): 30 s on 16 vCPUs (AMD EPYC).", "HSE06 single point (60 atoms, 4 k-points, cell with vacuum): 21 min on 16 vCPUs (AMD EPYC).", "Together these used 21 vCPU-hours.", "These runs were for 7 cuts of its faces together."]}}